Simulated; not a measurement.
{"formula": "Rb2CuAuS2", "space_group": "C2/m", "property": "orbital make-up of the electronic states", "method": {"name": "r²SCAN+rVV10, with Löwdin's projections of the states", "program": "our DFT code", "known_error": "In our tests on 61 crystals, our DFT code and VASP agreed within 0.05 eV on a centre and 1 point on a share nine times in ten, but another choice of orbitals often changes a share by 10 to 60% of itself, and typically moves a centre by 0.1 eV, or by 0.3 for an early metal's d and 0.7 for a metal's p."}, "notes": ["Our DFT code projects the states on free atoms' orbitals, made orthogonal by Löwdin's method, and our own script averages over energy, so counts and shares are approximate.", "A shell's centre is the mean energy of the middle 80% of its filled states, over all its element's atoms, and its marks are the means around their 10% and 90% points. Its count includes its share of the bonds, so a formally empty shell has one too.", "Energies are from the valence-band top, and states are counted down to −12 eV, or −17 for Rb 4p and S 3p. A shell may have gaps between its marks, so its centre is a mean and needn't be a level. Weight in a distant band can pull a mark far out, and the centre too.", "The shares of the highest filled and the lowest empty state are means over any states that are degenerate with them. Those within 0.3 eV can differ, since a flatter band nearby can outweigh that state.", "These states are calculated without spin–orbit coupling, which would split Au 5d and Rb 4p.", "The remaining notes are on the crystal's structure and ground state.", "r²SCAN+rVV10 puts Cu's and Ag's filled d levels too high, so such a compound's gap is typically 0.6 to 1.1 eV too narrow, and can close."], "caution": "Some of these results are doubtful; see the notes after them.", "structure": {"cell": {"a": 14.646, "b": 4.841, "c": 5.187, "beta": 91.23}, "sites": [["Rb", "4i", 0.3496, 0, 0.2602], ["Cu", "2a", 0, 0, 0], ["Au", "2c", 0, 0, 0.5], ["S", "4i", 0.1251, 0, 0.226]], "relaxed_in": "r²SCAN+rVV10", "starting_structure": "a calculated one from the Open Quantum Materials Database"}, "values": {"filled_shells": {"Rb 4p": {"electrons_per_atom": 6.0, "centre_eV": -11.43, "lower_mark_eV": -11.5, "upper_mark_eV": -11.3}, "Cu 3d": {"electrons_per_atom": 9.7, "centre_eV": -2.24, "lower_mark_eV": -3.9, "upper_mark_eV": -1.2}, "Au 5d": {"electrons_per_atom": 9.6, "centre_eV": -4.23, "lower_mark_eV": -5.7, "upper_mark_eV": -2.3}, "S 3p": {"electrons_per_atom": 5.0, "centre_eV": -2.82, "lower_mark_eV": -5.5, "upper_mark_eV": -0.9}}, "shares_within_0.3_eV_of_the_valence_band_top_percent": {"Cu 3d": 37, "S 3p": 35, "Au 5d": 19, "the rest": 9}, "shares_within_0.3_eV_of_the_conduction_band_bottom_percent": {"S 3p": 5, "Cu 3d": 1, "the rest": 94}, "shares_of_the_highest_filled_state_percent": {"Cu 3d": 37, "S 3p": 37, "Au 5d": 19, "the rest": 7}, "shares_of_the_lowest_empty_state_percent": {"S 3p": 1, "the rest": 99}}, "ground_state": {"method": "r²SCAN+rVV10", "program": "our DFT code", "energy_above_hull_meV_per_atom": 15, "magnetic_order": "none"}, "notes_on_the_results": {"notes": ["The highest energy at which Rb 4p holds most of the states is −11.27 eV, and the next band begins 5.10 eV above that.", "The rest of the states lies in shells that aren't named, such as most elements' outer s, or in no orbital, as between the atoms. At the conduction-band bottom it is so large that the named shells are a poor description. Most metals' empty p shells aren't projected on, so their neighbours' counts and shares take in part of that weight."]}, "run_times": {"this_property": ["Our DFT code, r²SCAN+rVV10 single point with density of states (6 atoms, 180 k-points, 1,584-point k-mesh for the density of states): 34 s on 16 vCPUs (Intel Xeon)."]}}